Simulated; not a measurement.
{"formula": "Ca2Fe2C3", "space_group": "C2/m", "property": "orbital make-up of the electronic states", "method": {"name": "r²SCAN, with Löwdin's projections of the states", "program": "our DFT code", "known_error": "In our tests on 61 crystals, our DFT code and VASP agreed within 0.05 eV on a centre and 1 point on a share nine times in ten, but another choice of orbitals often changes a share by 10 to 60% of itself, and typically moves a centre by 0.1 eV, or by 0.3 for an early metal's d and 0.7 for a metal's p."}, "notes": ["Our DFT code projects the states on free atoms' orbitals, made orthogonal by Löwdin's method, and our own script averages over energy, so counts and shares are approximate.", "A shell's centre is the mean energy of the middle 80% of its filled states, over all its element's atoms, and its marks are the means around their 10% and 90% points. Its count includes its share of the bonds, so a formally empty shell has one too.", "Energies are from the Fermi level, and states are counted down to −12 eV, or −17 for C 2p. A shell may have gaps between its marks, so its centre is a mean and needn't be a level. Weight in a distant band can pull a mark far out, and the centre too.", "Densities of states are of both spins, and are converged to about 5%, except beside narrow peaks and in dips. Those at the Fermi level are averaged over about 0.1 eV, so beside a steep edge they take in its tail.", "The rest of the states lies in shells that aren't named, such as most elements' outer s, or in no orbital, as between the atoms. Most metals' empty p shells aren't projected on, so their neighbours' counts and shares take in part of that weight.", "The empty d shell of Ca is projected on for the shares, and not for the counts.", "The d shell of Ca is wide enough to take in part of the neighbours' states, so its weight at the Fermi level can be too high.", "The remaining notes are on the crystal's structure and ground state.", "r²SCAN puts the magnetic metals Cr, Fe and Co too low in energy beside many of their compounds, so one that has been made can seem unstable, most of all where that element is among its competing phases."], "structure": {"cell": {"a": 9.951, "b": 3.367, "c": 6.27, "beta": 123.58}, "sites": [["Ca", "4i", 0.431, 0, 0.6623], ["Fe", "4i", 0.1972, 0, 0.0784], ["C", "2a", 0, 0, 0], ["C", "4i", 0.2032, 0, 0.7745]], "relaxed_in": "r²SCAN", "starting_structure": "a calculated one from the Alexandria database"}, "values": {"filled_shells": {"Fe 3d": {"electrons_per_atom": 6.8, "centre_eV": -2.83, "lower_mark_eV": -5.7, "upper_mark_eV": -0.6}, "C 2p": {"electrons_per_atom": 3.5, "centre_eV": -3.87, "lower_mark_eV": -5.3, "upper_mark_eV": -1.8}}, "states_at_the_fermi_level_per_eV_per_atom": 0.31, "mean_states_per_eV_per_atom_in_ranges_from_the_fermi_level": {"−1.5 to 0 eV": 0.56, "−0.3 to 0 eV": 0.39, "0 to 0.3 eV": 0.29, "0 to 1.5 eV": 0.45}, "shares_at_the_fermi_level_percent": {"Fe 3d": 56, "C 2p": 22, "Ca 3d": 16, "the rest": 7}, "states_at_the_fermi_level_per_eV_per_atom_of_its_element": {"Ca 3d": 0.17, "Fe 3d": 0.61, "C 2p": 0.16}}, "ground_state": {"method": "r²SCAN", "program": "our DFT code", "energy_above_hull_meV_per_atom": 200, "magnetic_order": "none"}, "notes_on_the_results": {"notes": ["Within 1.5 eV of the Fermi level the density of states, per eV and atom and averaged over about 0.1 eV, is highest (1.13) at −1.25 eV. It stays above half of that from −1.43 to −1.07 eV. Within 1.5 eV of the Fermi level it is lowest (0.29) at +0.20 eV."]}, "run_times": {"this_property": ["Our DFT code, r²SCAN single point with density of states, 2 runs (7 atoms, 12×12×12 k-mesh, 22×22×22 k-mesh for the density of states): 40 s each on 16 vCPUs (AMD EPYC).", "Of these, the runs added for the analysis of the shells (methods run: r²SCAN) used 11 vCPU-minutes.", "Of these, the runs added for the analysis of the Fermi level (methods run: r²SCAN) used 11 vCPU-minutes.", "A calculation may also rest on runs that weren't added for it."]}}